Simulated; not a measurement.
{"formula": "TlCuIF2", "space_group": "P2_1/m", "property": "band gap", "method": {"name": "HSE06, without phonons or spin–orbit coupling", "program": "dft", "known_error": "In our tests on 44 magnetic insulators of 3d metals, HSE06 missed the measured gap, mostly an edge of absorption, by 0.7 eV on average, and was usually too wide."}, "notes": ["The least direct gap is taken within one spin.", "Spin–orbit coupling, which is left out, may narrow this gap.", "In our tests on 202 insulators with thallium, it took 0.15 eV off the gap in the median, and up to 1.0.", "HSE06's band edges were sought on its k-mesh, at points where the ground state's bands lie at or near their edges, and where its own levels pointed to a narrower gap. So a place that symmetry doesn't fix is usually taken from those bands, and is only rough.", "HSE06 with spin–orbit coupling isn't set up here for magnets.", "Coordinates of k are in the reciprocal axes of the conventional cell.", "The remaining notes are on the crystal's structure and ground state.", "r²SCAN binds monovalent Cu in halides too weakly against divalent Cu and the metal, by 0.3 to 0.5 eV for each Cu atom in our tests against measurement. So it makes the real CuCl, CuBr and CuI unstable, and halides with less Cu too stable.", "r²SCAN can choose the wrong magnetic order, or give one to a crystal that really has none."], "caution": "The crystal's structure or ground state is in some doubt; see the notes after the results.", "structure": {"cell": {"a": 4.25, "b": 7.871, "c": 6.726, "beta": 104.52}, "sites": [["Tl", "2e", 0.287, 0.25, 0.5611], ["Cu", "2a", 0, 0, 0], ["I", "2e", 0.6224, 0.25, 0.0958], ["F", "4f", 0.1341, 0.5524, 0.2743]], "relaxed_in": "r²SCAN", "starting_structure": "a calculated one from the Alexandria database"}, "values": {"band_gap_eV": 1.64, "gap_type": "indirect", "valence_top_at": "near k = (0.08, 0.03, 0.47)", "conduction_bottom_at": "near k = (0.49, 0.39, 0)", "least_direct_gap_eV": 1.86, "least_direct_gap_at": "zone-boundary point k = (0, 0, 0.5)", "band_gap_with_spin_orbit_eV": null, "sizes_of_the_largest_moments_within_atomic_spheres_μB": {"Cu": 0.68, "I": 0.13}}, "ground_state": {"method": "r²SCAN", "program": "dft", "energy_above_hull_meV_per_atom": 61, "band_gap_eV": 0.6, "band_gap_with_spin_orbit_eV": 0.47, "magnetic_order": "ferromagnetic", "kind_of_order_is_decided_in_this_method": false}, "notes_on_the_results": {"notes": ["Both edges belong to the minority spin.", "The remaining notes are on the crystal's structure and ground state.", "The crystal's relaxation began in space group Cmcm with 10 atoms in the primitive cell, and didn't keep that symmetry.", "The magnetic order is undecided, since an order that lay near or below parallel spins in rougher runs has no final run on this structure."]}, "run_times": {"this_property": ["HSE06 single point with band energies (10 atoms, 45 k-points, bands at 13 k-points, spin-polarised): 78 s on 16 vCPUs (Intel Xeon)."]}}